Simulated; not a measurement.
{"formula": "GdPtSb", "space_group": "F-43m", "property": "electronic permittivity and Born charges", "method": {"name": "HSE06 perturbation theory, with the ions held, on the structure from r²SCAN, in its magnetic order and averaged over that order's domains", "program": "dft", "known_error": "In our tests of HSE06 on 15 magnetic insulators, beside four in which it gave no value or didn't finish, the electronic permittivity was typically 6% from the measured one, and no crystal's mean error was much over 10%, except in two compounds of Eu, whose values were 20 and 51% too high."}, "notes": ["The indices and the reflectance, at normal incidence, hold well below the gap and above the vibrations, and the polarisability is by Clausius and Mossotti's relation.", "The structure's stability wasn't tested in HSE06.", "The remaining notes are on the crystal's structure and ground state.", "The ground state's two gaps alone don't show whether spin–orbit coupling has inverted the bands.", "With spin–orbit coupling a gap in r²SCAN is usually too narrow, unless the bands are inverted, so it needn't be nearer the real one than the gap without.", "r²SCAN can choose the wrong magnetic order, or give one to a crystal that really has none."], "caution": "Some of these results are doubtful; see the notes after them.", "values": {"electronic_permittivity": 16.1, "refractive_index": 4.01, "principal_refractive_indices": [4.012, 4.012, 4.012], "birefringence": 0.0, "reflectance_below_the_gap": 0.361, "electronic_polarisability_Å3_per_formula_unit": 14.5, "electronic_permittivity_tensor": [[16.1, 0, 0], [0, 16.1, 0], [0, 0, 16.1]], "born_charges_e": [{"site": "Gd", "mean": 1.83}, {"site": "Pt", "mean": -1.79}, {"site": "Sb", "mean": -0.04}]}, "structure": {"cell": {"a": 6.629}, "sites": [["Gd", "4a", 0, 0, 0], ["Pt", "4c", 0.25, 0.25, 0.25], ["Sb", "4b", 0.5, 0.5, 0.5]], "relaxed_in": "r²SCAN", "starting_structure": "a calculated one from the Materials Project"}, "ground_state": {"method": "r²SCAN", "program": "dft", "energy_above_hull_meV_per_atom": 0, "magnetic_order": "antiferromagnetic"}, "notes_on_the_results": {"notes": ["Where the gap without exact exchange is narrow or closed, as it is here, HSE06's electronic permittivity can be far off.", "Spin–orbit coupling may invert the bands, and these values, which leave it out, could then be far off.", "The remaining notes are on the crystal's structure and ground state.", "Learned potentials relaxed some other structures of this formula and put them higher, and DFT didn't calculate them, so one may still be lower.", "Without spin–orbit coupling, a narrow gap in r²SCAN of a compound of Sb, Te, Hg or Tl can be too wide as well as too narrow."]}, "run_times": {"this_property": ["HSE06 single point (6 atoms, 64 k-points, spin-polarised): 21 s on 16 vCPUs (AMD EPYC).", "HSE06 DFPT permittivity and Born charges with their ground state (6 atoms, 64 k-points, 600-point non-uniform k-mesh for the field's response in a reduced basis, 3×3×3 k-mesh for the exact exchange in that response, spin-polarised): 16 min on 32 vCPUs (AMD EPYC).", "Together these used 8.8 vCPU-hours."]}}